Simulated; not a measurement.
{"formula": "Ta3WS8", "space_group": "Imm2", "property": "relaxed structure and formation energy", "method": {"name": "r²SCAN+rVV10", "program": "dft", "known_error": "On layered crystals in our tests, it missed measured formation enthalpies by 0.08 eV per atom and volumes by 1.9% on average. Its competing phases and elements may have used any of our builds. Put on one zero, their energies agreed within 0.13 meV per atom in nine of ten, but about one magnetic run in fifty ended in another state."}, "notes": ["A learned potential took the relaxation's first steps, and DFT finished it. No distortion of lower symmetry was looked for, except any that an order of spins or orbitals brings, so the crystal may be unstable against one.", "The values with spin–orbit coupling rest on a further run, with no atom moved and the spins started along c. All the others leave it out.", "The hull is built from a list of measured and predicted phases of these elements, in the same method. Most of those were relaxed by a learned potential and then loosely by DFT, which in a few left the potential's cell as it was.", "In our tests the cohesive energies of 22 transition metals missed by 0.4 eV per atom on average, and a compound carries its elements' errors in proportion.", "The states at the Fermi level are averaged over about 0.1 eV.", "A label such as Ta1 counts that element's sites, in the structure's order.", "The formation energy is relative to bcc Ta, bcc W and orthorhombic S₈.", "Our list of phases has no other structure of this formula, so none was compared.", "The relaxed crystal is itself among the listed phases, one from the Materials Project.", "The magnetic orders were compared without spin–orbit coupling, which is strong on Ta, and can change which is lowest.", "r²SCAN+rVV10 can give a metal moments that are too large, or that the real one lacks, and can choose the wrong order."], "structure": {"cell": {"a": 3.291, "b": 24.381, "c": 5.705}, "sites": [["Ta", "2a", 0, 0, 0], ["Ta", "4d", 0, 0.2499, 0.0033], ["W", "2b", 0, 0.5, 0.008], ["S", "4d", 0, 0.0622, 0.3424], ["S", "4d", 0, 0.1858, 0.6714], ["S", "4d", 0, 0.3143, 0.6717], ["S", "4d", 0, 0.4365, 0.3342]], "relaxed_in": "r²SCAN+rVV10", "before_relaxation": {"source": "a calculated one from the Materials Project", "space_group": "Imm2", "cell": {"a": 3.307, "b": 25.383, "c": 5.733}, "sites": [["Ta", "2a", 0, 0, 0], ["Ta", "4d", 0, 0.2498, 0.0052], ["W", "2b", 0, 0.5, 0.008], ["S", "4d", 0, 0.0597, 0.3425], ["S", "4d", 0, 0.1886, 0.6717], ["S", "4d", 0, 0.3115, 0.6723], ["S", "4d", 0, 0.4391, 0.3342]]}}, "values": {"formation_energy_eV_per_atom": -1.129, "energy_above_hull_meV_per_atom": 7, "cohesive_energy_eV_per_atom": 5.96, "band_gap_eV": 0.0, "states_at_fermi_level_per_eV_per_atom": 0.21, "unenhanced_sommerfeld_coefficient_mJ_per_K2_per_mol_of_atoms": 0.5, "density_g_per_cm3": 7.13, "volume_Å3_per_atom": 19.07, "magnetic_order": "antiferromagnetic", "kind_of_order_is_decided_in_this_method": true, "net_moment_μB_per_formula_unit": 0.0, "formation_energy_with_spin_orbit_eV_per_atom": -1.121, "band_gap_with_spin_orbit_eV": 0.0, "states_at_fermi_level_with_spin_orbit_per_eV_per_atom": 0.26, "dimensions_of_bonding": 2, "is_polar": true, "nearest_neighbours_Å": {"W–S": 2.42, "Ta–S": 2.45}, "neighbours": {"Ta1": "6 S (4 at 2.45 and 2 at 2.47 Å), 4 W (2 at 3.25 and 2 at 3.33 Å) and 2 Ta at 3.29 Å [TaS₆ trigonal prism]", "Ta2": "6 S (2 at 2.46 and 4 at 2.47 Å) and 6 Ta at 3.29 Å [TaS₆ trigonal prism]", "W": "6 S (2 at 2.42 and 4 at 2.43 Å), 4 Ta (2 at 3.25 and 2 at 3.33 Å) and 2 W at 3.29 Å [WS₆ trigonal prism]", "S1": "2 W at 2.43 Å and 1 Ta at 2.47 Å", "S2 and S3": "3 Ta at 2.46 to 2.47 Å", "S4": "1 W at 2.42 Å and 2 Ta at 2.45 Å"}, "lowest_mixture_of_other_formulas": [{"formula": "TaS2", "space_group": "P6_3/mmc", "share_of_atoms": 0.75, "formation_energy_eV_per_atom": -1.209, "structure_is_from": "the Materials Project"}, {"formula": "WS2", "space_group": "P6_3/mmc", "share_of_atoms": 0.25, "formation_energy_eV_per_atom": -0.916, "structure_is_from": "the Materials Project"}], "energy_above_that_mixture_meV_per_atom": 7}, "notes_on_the_results": {"notes": ["Through its 6 S, Ta1 shares edges with 2 Ta and 4 W. Through its 6 S, Ta2 shares edges with 6 Ta. Through its 6 S, W shares edges with 4 Ta and 2 W.", "The strongest bonds, judged by their lengths, form layers, and the shortest contact between those is S–S at 3.53 Å."]}, "run_times": {"relaxation_and_ground_state": ["r²SCAN+rVV10 single point, 2 runs (12 atoms): 11 s (48 k-points, spin-polarised) and 17 s (240 k-points, light settings) on 4 vCPUs (AMD EPYC).", "r²SCAN+rVV10 single point, 10 runs (spin-polarised, light settings): from 12 s (12 atoms, 288 k-points) to 54 s (24 atoms, 144 k-points) on 16 vCPUs, summing to 5.2 min.", "r²SCAN+rVV10 single point, 3 runs (24 atoms, spin-polarised, light settings): from 4 s (144 k-points) to 6 s (96 k-points) on one H100 GPU, summing to 15 s.", "r²SCAN+rVV10 relaxation, 5 runs (spin-polarised): from 38 s (12 atoms, 405 k-points, 4 steps) to 5.2 min (24 atoms, 324 k-points, 5 steps) on 16 vCPUs, summing to 11 min.", "r²SCAN+rVV10 relaxation, 2 runs (spin-polarised): 5 s (12 atoms, 648 k-points, 4 steps) and 10 s (24 atoms, 324 k-points, 5 steps) on one H100 GPU.", "r²SCAN+rVV10 single point with band energies (24 atoms, 324 k-points, bands at 138 k-points, spin-polarised): 9 s on one H100 GPU.", "r²SCAN+rVV10 single point with density of states (24 atoms, 45 k-points, 360-point k-mesh for the density of states, spin-polarised): 39 s on 16 vCPUs (AMD EPYC 9R45).", "r²SCAN+rVV10+SOC single point with density of states (24 atoms, 45 k-points, 360-point k-mesh for the density of states): 72 s on one H100 GPU.", "Together these used 4.5 vCPU-hours and 1.9 min of an H100."]}}